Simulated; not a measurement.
{"formula": "La4RuN", "space_group": "C2/m", "property": "plasma frequency and Fermi velocity", "method": {"name": "r²SCAN+rVV10", "program": "The DFT code and BoltzTraP2 26.3.1", "known_error": "In our tests on 28 metals, its plasma frequencies missed the measured ones by 13% in the median and were mostly too high, most of all in the magnets Fe and FeSn, at 1.7 and 2.6 times the measured."}, "notes": ["BoltzTraP2 interpolated the bands from 900 irreducible k-points. The sums over the Fermi surface are at 300 K, without spin–orbit coupling. The plasma frequency is Drude's, unscreened. All electrons are taken to have one mean free path λ, which isn't calculated. Correlations that make electrons heavier are left out.", "These are the figures of the magnetic order that is given, and can change much with that order."], "caution": "The crystal's structure or ground state is in some doubt; see the notes after the results.", "structure": {"cell": {"a": 13.204, "b": 4.027, "c": 6.757, "beta": 103.55}, "sites": [["La", "4i", 0.1089, 0, 0.3903], ["La", "4i", 0.3851, 0, 0.1544], ["Ru", "2a", 0, 0, 0], ["N", "2d", 0, 0.5, 0.5]], "relaxed_in": "r²SCAN+rVV10", "starting_structure": "a calculated one from the Alexandria database"}, "values": {"plasma_frequency_eV": 2.3, "rms_fermi_velocity_1e5_m_per_s": 3.04, "resistivity_times_mean_free_path_1e-16_ohm_m2": 30.1, "lowest_plasma_frequency_eV": 2.05, "highest_plasma_frequency_eV": 2.44, "resistivity_times_mean_free_path_along_best_axis_1e-16_ohm_m2": 27.3, "resistivity_times_mean_free_path_along_worst_axis_1e-16_ohm_m2": 37.4, "spin_polarisation_of_current_percent": -23}, "ground_state": {"method": "r²SCAN+rVV10", "program": "dft", "energy_above_hull_meV_per_atom": 94, "magnetic_order": "ferromagnetic", "kind_of_order_is_decided_in_this_method": false}, "notes_on_the_results": {"notes": ["The plasma frequency is 2.44 eV along b, 2.39 at 22° from c and 2.05 at 6° from [101], with a root mean square of 2.30.", "The resistivity times λ is 27.3 × 10⁻¹⁶ Ω m² at 21° from c, 27.7 along b and 37.4 at 6° from [101], with a harmonic mean of 30.1.", "The mean plasma frequency is 1.43 eV for the majority spin and 1.80 eV for the minority spin, which add in squares. In these sums the two spins have 0.30 and 0.34 states per eV and atom, with root-mean-square velocities of 2.77 and 3.26 × 10⁵ m/s. With one relaxation time, the current's spin polarisation is 23%, in favour of the minority spin.", "The remaining notes are on the crystal's structure and ground state.", "The magnetic order is undecided, since the lowest states are too close to rank with confidence. DFT often gives a metal weak moments that the real one lacks, so this one's may not be real."]}, "run_times": {"this_property": ["r²SCAN+rVV10 single point with band energies, 5 runs (6 atoms, 540 k-points, spin-polarised): from 29 s (bands at 320 k-points) to 56 s (bands at 900 k-points) on 16 vCPUs (AMD EPYC), summing to 3.4 min.", "BoltzTraP2, band interpolation and Boltzmann transport, 3 runs (6 atoms, 11 bands): from 3 s (121 irreducible k-points) to 7 s (900 irreducible k-points) on 4 vCPUs (AMD EPYC), summing to 14 s.", "Together these used 55 vCPU-minutes."]}}